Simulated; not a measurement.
{"formula": "Sr5GeSi2", "space_group": "I4/mcm", "property": "electric field gradients and quadrupole couplings", "method": {"name": "r²SCAN", "program": "dft", "known_error": "In our tests on 74 crystals, 83 quadrupole couplings of various elements lay typically 10% from the measured ones, and within 25% four times in five, though small ones can be far off."}, "notes": ["The gradients are for atoms at rest. Vzz is the tensor's principal value of largest size. A coupling is the size of eQVzz/h, for the isotope's tabulated quadrupole moment Q (Stone, IAEA, INDC(NDS)-0833, 2021). A site's number counts its element's sites in the structure's order."], "caution": "Some of these results are doubtful; see the notes after them.", "structure": {"cell": {"a": 8.103, "c": 15.833}, "sites": [["Sr", "4c", 0, 0, 0], ["Sr", "16l", 0.1809, 0.6809, 0.1394], ["Ge", "4a", 0, 0, 0.25], ["Si", "8h", 0.3925, 0.8925, 0]], "relaxed_in": "r²SCAN", "starting_structure": "a calculated one from the Alexandria database"}, "values": {"sites": {"Sr1": {"Vzz_1e21_V_per_m2": 9.43, "asymmetry": 0.0, "isotope": "87Sr", "quadrupole_coupling_size_MHz": 69.6, "highest_NQR_line_MHz": 11.6}, "Sr2": {"Vzz_1e21_V_per_m2": 3.96, "asymmetry": 0.03, "isotope": "87Sr", "quadrupole_coupling_size_MHz": 29.2, "highest_NQR_line_MHz": 4.87}, "Ge": {"Vzz_1e21_V_per_m2": -0.83, "asymmetry": 0.0, "Vzz_axis": "along c", "isotope": "73Ge", "quadrupole_coupling_size_MHz": 3.94, "highest_NQR_line_MHz": 0.657}, "Si": {"Vzz_1e21_V_per_m2": 2.9, "asymmetry": 0.1}}}, "ground_state": {"method": "r²SCAN", "program": "dft", "energy_above_hull_meV_per_atom": 1, "magnetic_order": "none"}, "notes_on_the_results": {"notes": ["By Löwdin's projections, Ge's p orbital along the axis of Vzz holds 1.11 electrons, and the two across it 1.11 each on average. These counts move charge from anions to cations, so they compare only between sites with like neighbours, and to about 0.03 electron. In our tests an imbalance of under 0.2 electron followed the gradient poorly.", "At Sr1, Sr2 and Si, a coarser mesh of k-points may change the gradient by up to a quarter, or by 0.04 × 10²¹ V/m² where it is small."]}, "run_times": {"this_property": ["r²SCAN single point with electric field gradients, 2 runs (16 atoms): 13 s (200 k-points) and 16 s (392 k-points) on 16 vCPUs (AMD EPYC).", "r²SCAN single point (16 atoms, 200 k-points): 13 s on 16 vCPUs (AMD EPYC).", "Together these used 11 vCPU-minutes."]}}